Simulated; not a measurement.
{"material": "amorphous Si₇₆Al₁₈B₆ oxide", "family": "silicate glasses and oxynitrides", "design": {"base": "Si", "second": "Al", "second_percent": 18, "third": "B", "third_percent": 6, "fourth": null, "fourth_percent": 0, "nitrogen": 0}, "nominal_atomic_percent": {"Al": 6.25, "B": 2.08, "O": 65.28, "Si": 26.39}, "method": "One cell of this glass, which learned potentials quenched from the melt and DFT then relaxed. One cell's values scatter about the glass's. Springs kept the hot anions from pairing. So fast a quench leaves more disorder than a real glass has, and the composition may really crystallise or unmix. VASP then calculated the cells in r²SCAN+rVV10 at one k-point, without spin. A cell counts as relaxed if no force is over 0.15 eV/Å. A learned potential proposes how the ions follow a strain or a field, and directions in which it slides are pinned. That can leave one cell's modulus a fifth too high. The moduli are Voigt's averages, an upper bound. Neighbours are counted within 1.32 times the cation's usual distance to its three nearest anions, and their means are over the cations. The mean bond length averages each kind of bond's median. The formation energy is from the elements' crystals and molecules, whose runs had their own cutoff and k-meshes, with no correction. The electrons' responses are plain r²SCAN's. The spectrum is of independent electrons on a finer mesh, with the empty bands raised by HSE06's shift. Tauc's line is fitted where α is 30,000 to 200,000 per cm, and no gap is given where it ends well below the cells' lowest transitions. The index is at 633 nm, from ε∞ in a finite field, with that spectrum's dispersion.", "check_against_measurements": {"summary": "Against measurements on dense films and bulk glasses of oxides and oxynitrides, this method's mean error, and its root-mean-square error in a change, were: density 1% low and 5% (45 cases); Young's modulus 18% low and 21% (29 cases); index 1% high and 3% (34 cases); dielectric constant κ 3% low and 37% (76 cases); Tauc gap 13% low and 23% (31 cases, and 1 with no value). Over amorphous materials of all sorts, they were 1% high and 2% for 50 bond lengths, and 1% high and 13% for 53 coordination numbers. No formation energy or thermal conductivity was compared.", "properties": {"density": {"bar": "met", "least_change_taken_as_resolved": "12%"}, "Young's modulus": {"bar": "missed, with an error in a change of 21% (23% among films), against a bar of 11% and 64% for predicting no change", "least_change_taken_as_resolved": "26%"}, "refractive index": {"bar": "missed, with an error in a change of 4.1% among films, against a bar of 3.5% and 19% for predicting no change", "least_change_taken_as_resolved": "7%"}, "dielectric constant κ": {"bar": "missed, with an error in a change of 37% (45% among films), against a bar of 15% and 90% for predicting no change", "least_change_taken_as_resolved": "57%"}, "Tauc gap": {"bar": "missed, with an error in a change of 23%, against a bar of 9% and 39% for predicting no change", "least_change_taken_as_resolved": "26%"}, "mean bond length": {"bar": "missed, with an error in a change of 2.7% among films, against a bar of 2% and 22% for predicting no change", "least_change_taken_as_resolved": "4%"}, "mean coordination number": {"bar": "missed, with an error in a change of 13% (15% among films), against a bar of 10% and 69% for predicting no change", "least_change_taken_as_resolved": "17%"}}}, "atoms_in_the_cell": {"Al": 6, "B": 2, "O": 64, "Si": 26}, "density_g_per_cm3": 2.243, "youngs_modulus_gpa": 65.383, "mean_coordination": 3.941, "mean_bond_length_angstrom": 1.632, "formation_energy_ev_per_atom": -2.927, "static_dielectric_constant": 4.272, "refractive_index": 1.481, "tauc_gap_ev": 6.728, "bulk_modulus_gpa": 40.422, "shear_modulus_gpa": 26.569, "electronic_dielectric_constant": 2.168, "hse06_gap_between_levels_at_gamma_ev": 5.835, "failures": [], "structure_from_the_learned_potential": {"cubic_cell_side_angstrom": 11.304, "positions_angstrom": {"Al": [[3.978, 6.622, 3.158], [2.153, 0.901, 3.847], [1.091, 0.649, 9.783], [1.495, 8.906, 4.054], [11.285, 3.291, 7.971], [8.606, 4.839, 4.803]], "B": [[1.646, 1.353, 1.635], [6.209, 4.733, 3.073]], "O": [[5.8, 4.091, 1.932], [4.999, 5.163, 3.917], [5.359, 7.682, 3.059], [6.451, 9.332, 7.269], [4.757, 10.379, 2.927], [7.598, 1.797, 6.125], [0.57, 6.869, 0.768], [11.125, 10.864, 10.146], [3.059, 6.417, 11.25], [4.943, 3.433, 9.535], [2.634, 11.102, 9.689], [2.764, 0.876, 2.175], [1.927, 9.216, 5.666], [2.542, 1.639, 5.325], [9.997, 0.898, 6.403], [2.406, 3.655, 9.88], [3.996, 10.178, 7.598], [5.681, 1.477, 2.14], [2.616, 5.96, 2.424], [5.678, 1.588, 7.894], [6.706, 10.34, 9.612], [6.29, 10.723, 0.784], [1.48, 4.375, 0.842], [0.613, 1.515, 2.647], [3.808, 2.938, 0.675], [3.213, 3.208, 7.528], [1.421, 6.857, 9.353], [8.391, 10.333, 5.555], [9.495, 3.211, 7.46], [0.746, 3.181, 6.417], [0.017, 4.986, 8.304], [0.742, 7.256, 6.853], [3.082, 8.332, 3.473], [8.714, 11.119, 11.214], [1.476, 9.451, 8.189], [10.317, 7.461, 8.637], [10.052, 8.788, 0.184], [1.129, 10.679, 3.659], [7.723, 4.745, 6.334], [3.525, 8.39, 9.455], [3.894, 2.922, 3.276], [9.409, 6.444, 10.86], [7.272, 10.912, 3.225], [9.414, 3.23, 4.836], [9.512, 6.316, 4.616], [8.512, 5.575, 8.668], [9.658, 6.869, 2.072], [8.866, 8.768, 3.551], [8.788, 10.34, 8.069], [7.355, 3.37, 8.732], [7.4, 4.869, 3.529], [10.97, 10.809, 1.37], [2.958, 4.239, 5.282], [9.789, 0.007, 3.651], [7.867, 8.06, 9.181], [6.652, 1.487, 10.42], [4.869, 9.103, 5.268], [0.492, 1.998, 8.957], [5.317, 2.888, 5.489], [0.08, 8.051, 3.68], [5.498, 0.19, 5.819], [3.706, 5.668, 8.793], [1.495, 1.789, 0.322], [10.783, 9.662, 6.491]], "Si": [[1.884, 5.96, 0.996], [7.476, 9.474, 8.503], [11.138, 0.032, 2.839], [5.196, 10.049, 6.539], [2.285, 3.022, 6.187], [4.614, 8.967, 3.695], [0.295, 6.541, 8.247], [8.546, 10.271, 3.964], [10.284, 7.246, 0.653], [9.88, 7.46, 3.567], [4.796, 2.799, 1.929], [3.604, 4.031, 8.864], [2.977, 6.867, 9.68], [6.013, 1.641, 6.313], [7.137, 11.278, 10.83], [0.877, 8.888, 6.809], [2.946, 9.799, 8.781], [2.327, 3.243, 0.098], [8.998, 6.917, 9.366], [6.002, 11.206, 2.279], [9.532, 10.65, 6.667], [10.174, 10.38, 11.3], [4.312, 3.772, 4.583], [9.156, 2.259, 6.07], [6.158, 2.431, 9.188], [8.218, 4.312, 7.774]]}}, "structure_relaxed_by_dft": {"cubic_cell_side_angstrom": 11.278, "positions_angstrom": {"Al": [[3.979, 6.6, 3.157], [2.18, 0.886, 3.813], [1.088, 0.653, 9.787], [1.494, 8.88, 4.036], [11.257, 3.279, 7.959], [8.589, 4.829, 4.792]], "B": [[1.654, 1.336, 1.609], [6.199, 4.728, 3.064]], "O": [[5.777, 4.089, 1.926], [4.979, 5.156, 3.914], [5.36, 7.661, 3.042], [6.439, 9.304, 7.25], [4.735, 10.366, 2.95], [7.588, 1.793, 6.094], [0.572, 6.847, 0.779], [11.098, 10.826, 10.118], [3.057, 6.385, 11.218], [4.933, 3.434, 9.506], [2.634, 11.087, 9.698], [2.776, 0.856, 2.132], [1.934, 9.218, 5.641], [2.544, 1.609, 5.305], [9.98, 0.899, 6.404], [2.396, 3.667, 9.841], [3.989, 10.177, 7.586], [5.665, 1.483, 2.146], [2.629, 5.924, 2.418], [5.676, 1.583, 7.87], [6.662, 10.316, 9.592], [6.249, 10.687, 0.794], [1.464, 4.35, 0.838], [0.641, 1.522, 2.651], [3.792, 2.928, 0.655], [3.211, 3.186, 7.5], [1.415, 6.85, 9.334], [8.364, 10.317, 5.555], [9.477, 3.203, 7.44], [0.731, 3.139, 6.404], [0.024, 4.977, 8.265], [0.757, 7.251, 6.828], [3.078, 8.293, 3.467], [8.675, 11.079, 11.19], [1.48, 9.448, 8.171], [10.29, 7.447, 8.61], [10.032, 8.766, 0.213], [1.144, 10.644, 3.624], [7.693, 4.71, 6.313], [3.524, 8.379, 9.444], [3.861, 2.917, 3.256], [9.394, 6.421, 10.837], [7.257, 10.899, 3.221], [9.403, 3.228, 4.811], [9.484, 6.314, 4.637], [8.482, 5.567, 8.639], [9.623, 6.839, 2.08], [8.847, 8.761, 3.538], [8.765, 10.322, 8.07], [7.354, 3.347, 8.725], [7.388, 4.868, 3.522], [10.932, 10.82, 1.361], [2.929, 4.22, 5.266], [9.778, 0.022, 3.661], [7.844, 8.046, 9.183], [6.62, 1.486, 10.415], [4.847, 9.062, 5.268], [0.488, 1.997, 8.955], [5.302, 2.876, 5.46], [0.076, 8.035, 3.665], [5.49, 0.183, 5.789], [3.696, 5.666, 8.744], [1.481, 1.769, 0.293], [10.759, 9.639, 6.469]], "Si": [[1.884, 5.933, 0.998], [7.45, 9.453, 8.493], [11.119, 0.047, 2.833], [5.183, 10.022, 6.524], [2.272, 2.989, 6.166], [4.609, 8.937, 3.692], [0.301, 6.533, 8.217], [8.529, 10.262, 3.965], [10.26, 7.22, 0.666], [9.848, 7.444, 3.571], [4.775, 2.798, 1.913], [3.599, 4.029, 8.824], [2.976, 6.854, 9.653], [6.003, 1.635, 6.286], [7.097, 11.246, 10.816], [0.889, 8.884, 6.789], [2.948, 9.792, 8.775], [2.311, 3.229, 0.076], [8.974, 6.901, 9.347], [5.976, 11.185, 2.288], [9.51, 10.626, 6.665], [10.142, 10.356, 11.274], [4.287, 3.763, 4.568], [9.145, 2.257, 6.048], [6.143, 2.423, 9.172], [8.199, 4.296, 7.757]]}}, "run_times": ["melt and quench on the learned potential PET-MAD-S 1.6 (with VASP's single points, to correct its pressure), 6 runs (98 atoms): 5,782 to 10,443 s each on 4 vCPUs (AMD EPYC).", "r²SCAN+rVV10 relaxation in VASP, 6 runs (98 atoms): 225 to 1,496 s each on 16 vCPUs (AMD EPYC, Intel Xeon).", "r²SCAN response to a field in VASP, 4 runs (98 atoms): 878 to 1,604 s each on 16 vCPUs (AMD EPYC, Intel Xeon).", "r²SCAN+rVV10 force constants in VASP, 4 runs (98 atoms): 401 to 1,010 s each on 16 vCPUs (AMD EPYC, Intel Xeon).", "r²SCAN+rVV10 elastic constants in VASP, 6 runs (98 atoms): 596 to 1,481 s each on 16 vCPUs (AMD EPYC).", "HSE06 levels in VASP, 4 runs (98 atoms): 117 to 183 s each on 16 vCPUs (AMD EPYC).", "r²SCAN optical spectrum in VASP, 4 runs (98 atoms): 370 to 722 s each on 16 vCPUs (AMD EPYC, Intel Xeon).", "r²SCAN response to a field in VASP (again, by damped steps, as the Born charges had missed their sum rule) (98 atoms): 1,934 s on 16 vCPUs (AMD EPYC)."]}